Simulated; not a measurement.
{"formula": "Lu2Si2O7", "space_group": "C2/m", "property": "point defect", "of": {"defect": "interstitial Si"}, "method": {"name": "r²SCAN supercell at one k-point, searched from several starting structures in PBEsol, corrected for its size, and set against HSE06's band edges, with the energies of the states that are stable or nearly so from a larger supercell of 132 atoms", "program": "VASP 6.6.1, with our DFT code for the band edges and the permittivity, and pydefect 0.10.1 for the correction", "known_error": "This sort of defect wasn't checked systematically, but donors' levels deeper than 0.1 eV were 0.4 eV from measured ones on average, and anion vacancies' 0.6 eV; formation energies were 0.5 eV off for Schottky and Frenkel pairs, nearly all in halides, and a like calculation of neutral oxygen vacancies was 0.8 eV off; those tests had no larger supercell."}, "notes": ["Charges from +4 to −2 were calculated, in a supercell of 66 atoms whose images lie 9.5 Å apart. There, at one mean-value k-point, away from Γ, VASP relaxed 54 defect structures with PBEsol, and then, with r²SCAN, the best at each charge that the defect held. A relaxation stops, often at its first step in the second functional, once it is predicted to gain under 4 meV more in the first or 8 meV in the second, and that gain is counted. One that runs out of steps may have up to 50 meV left. The size correction (after Kumagai and Oba) uses a static permittivity of 7.8 to 9.3 by axis.", "The remaining notes are on the crystal's structure and ground state.", "The gap in r²SCAN is typically 20 to 30% too narrow, by our tests."], "structure": {"cell": {"a": 6.758, "b": 8.831, "c": 4.727, "beta": 102.09}, "sites": [["Lu", "4g", 0, 0.3076, 0], ["Si", "4i", 0.22, 0, 0.4113], ["O", "2c", 0, 0, 0.5], ["O", "4i", 0.3846, 0, 0.7153], ["O", "8j", 0.2362, 0.1515, 0.2197]], "relaxed_in": "r²SCAN", "starting_structure": "a measured one from the Crystallography Open Database"}, "values": {"host_band_gap_eV": 6.54, "stable_charges": [4, 2, 1, 0, -2], "further_charges_may_be_stable": true, "transition_levels": [{"charges": "+4/+2", "above_valence_band_eV": 2.77, "below_conduction_band_eV": 3.77}, {"charges": "+2/+1", "above_valence_band_eV": 3.96, "below_conduction_band_eV": 2.57}, {"charges": "+1/0", "above_valence_band_eV": 4.47, "below_conduction_band_eV": 2.07}, {"charges": "0/-2", "above_valence_band_eV": 5.26, "below_conduction_band_eV": 1.27}], "formation_energy_with_fermi_level_at_valence_band_top_eV": {"+4": -8.62, "+3": -5.55, "+2": -3.09, "+1": 0.88, "0": 5.35, "-1": 10.68, "-2": 15.88}, "formation_energy_with_fermi_level_in_mid_gap_eV": 3.45, "growth_for_these_energies": {"favours_the_defect": "most", "chemical_potentials_from_elements_at_0_K_eV": {"Si": 0.0}, "in_equilibrium_with": ["elemental Si"]}, "opposite_growth": {"chemical_potentials_from_elements_at_0_K_eV": {"Si": -7.18}, "in_equilibrium_with": ["O₂ gas at 1000 K and 1 bar", "solid Lu₂SiO₅ from the Materials Project"], "adds_to_formation_energy_eV": 7.18}, "unpaired_electrons": {"+4": 0, "+2": 0, "+1": 1, "0": 0, "-2": 0}, "capture_of_a_carrier": {"charge_before": 4, "captures": "electron", "zero_phonon_line_eV": 3.47, "relaxation_energy_eV": 2.28, "mean_phonon_energy_meV": null, "huang_rhys_factor": null, "classical_barrier_to_nonradiative_capture_eV": null, "emission_peak_if_radiative_eV": 1.19, "emission_width_at_300_K_eV": 0.82}}, "ground_state": {"method": "r²SCAN", "program": "our DFT code", "energy_above_hull_meV_per_atom": 0, "magnetic_order": "none"}, "notes_on_the_results": {"notes": ["Aligned by the mean electrostatic potential, HSE06's valence-band top lies 0.88 eV below r²SCAN's, and its conduction-band bottom 0.34 eV above r²SCAN's, whose gap is 5.31 eV with the supercell's settings. Unless it is said below, a deep level stays put while those edges move, so its depth changes by that edge's shift.", "With r²SCAN, VASP also relaxed the states that are stable or nearly so in a larger supercell, of 132 atoms whose images lie 12.6 Å apart, and corrected them likewise. That changed their energies by −0.21 eV at +4, −0.11 eV at +3, +0.04 eV at +2, +0.09 eV at +1, +0.12 eV at 0, +0.07 eV at −1 and +0.22 eV at −2. The results include those changes, while the structures, the relaxation that follows a capture and any other state's energy are the first cell's. Counting from the valence-band top, the first cell alone gave (+4/+2) at 2.64 eV; (+2/+1) at 3.92 eV; (+1/0) at 4.44 eV; (0/−2) at 5.21 eV. A still larger cell might move (+4/+2) by up to as much again, either way.", "The level (+4/+2) takes more than one electron at once (negative U), and there the charge +3 lies 0.30 eV higher. The level (0/−2) takes more than one electron at once, but there the charge −1 lies 0.07 eV higher, so near that a negative U isn't shown.", "At a charge of +2, it has 3 O at 1.75 to 1.82 Å, and 2 O atoms have moved 0.9 Å off their sites. At a charge of +1, with one unpaired electron and 62% of the atoms' spin on one Si and one Lu, it has 2 O at 1.76 to 1.80 Å, and one Lu atom has moved 1.0 Å away from it. At a charge of +4, it has 5 O at 1.70 to 1.83 Å, and 2 O atoms have moved 1.1 Å off their sites. At a charge of 0, it has 2 O at 1.87 to 1.92 Å, and one Lu atom has moved 0.9 Å away from it. At a charge of −2, it has 2 O at 2.07 Å and 2 Si at 2.47 to 2.51 Å.", "At a charge of +4 the defect can capture an electron from the conduction-band bottom, which frees 3.47 eV. The atoms then rearrange, by 24.3 amu^½ Å in mass-weighted distance, and give 2.28 eV to phonons, so the emission peaks at 1.19 eV. Of that relaxation, 0.40 eV is the correction for the cell's size, mostly for the ions' polarisation beyond it. The motion and its forces are only those within the cell. An atom moves by 1.5 Å or more, so that distance is too long if a like site lies nearer. By the forces that set off that motion, the phonons' mean energy is 14 meV, and so the Huang–Rhys factor is 159. That makes the band 0.43 eV wide at half its height in the cold, and 0.82 eV at 300 K. The two states' parabolas cross 0.16 eV up, which is the classical barrier to capture without light. Any error in HSE06's gap passes into these energies. This capture is at the level (+4/+3), 3.06 eV above the valence-band top and 3.47 eV below the conduction-band bottom. That isn't among the levels above, since the state at a charge of +3 misses being stable by 0.30 eV where it comes nearest. In that state, with one unpaired electron and 40% of the atoms' spin on one Si, it has 4 O at 1.72 to 1.84 Å, and one O atom has moved 0.8 Å towards it. One pair of parabolas doesn't describe so long a move, so the phonons' energy, the Huang–Rhys factor and the barrier can't be trusted. In our tests in GaN, this method's emission peaks were 0.15 to 0.9 eV too low.", "O₂ is taken as no richer than at 1000 K and 1 bar, and all else is at 0 K. With the Fermi level less than 2.15 eV above the valence-band top its energy is below zero, so it would form until it had pushed the Fermi level back.", "The size correction reaches 4.5 eV in the first supercell, so the energy at a charge of +4 and +3 is less sure. Each charge's spin was chosen in PBEsol, at a k-point that splits degenerate levels, so a higher one may be the true one. Only its likeliest places were calculated, so a lower one may have been missed. Only the nearest neighbours are listed, so longer bonds may be left out. HSE06 often makes so wide a gap too narrow, by a few tenths of an eV or, in the widest, by over 2 eV, so levels may lie further from one edge or both than is given, and one just inside the true gap may be missed. The edges' error also passes into the formation energies of charged states, and of those with a shallow or localised carrier."]}, "run_times": {"this_property": ["Our DFT code, r²SCAN single point (11 atoms, 75 k-points): 6 s on 4 vCPUs (Intel Xeon 6975P-C).", "Our DFT code, HSE06 single point with band energies (11 atoms, 36 k-points, bands at 4 k-points): 41 s on 16 vCPUs (AMD EPYC).", "Our DFT code, r²SCAN single point with band energies (11 atoms, 144 k-points, bands at 4 k-points): 12 s on 4 vCPUs (AMD EPYC).", "Our DFT code, r²SCAN DFPT Γ-point phonons, permittivity and Born charges with their ground state (11 atoms, 75 k-points, further k-points of its own for the field's response): 27 s on 16 vCPUs (AMD EPYC).", "pydefect, finite-size charge corrections, 57 runs: 1 to 3 s each on 4 vCPUs, summing to 2.2 min.", "Its runs, timed or not, include those on the perfect crystal, and any on an element, but not those behind its hull of competing phases."]}}